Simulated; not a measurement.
{"property": "hyperfine couplings of a paramagnetic defect, as ESR and ENDOR would see them", "host": "3C-SiC", "formula": "SiC", "defect": "Al on a site of Si next to B on a site of Si", "symbol": "Al_Si–B_Si", "charge": -1, "spin_S": "1/2", "method": "Every coupling is calculated by DFT, and not measured, in the plane-wave PAW program VASP 6.6.1 (a patched build), with the tensors as in Szász, Hornos, Marsman and Gali (Phys. Rev. B 88, 075202). Each is under its method's name: the screened hybrid HSE06; DD-PBE0, an unscreened hybrid with a share of 1/ε∞ = 0.153 of exact exchange (with ε∞ from r²SCAN in our DFT code); the meta-GGA r²SCAN; or the GGA PBEsol. With less exact exchange a trapped carrier tends to spread further. The cell has 216 sites, on r²SCAN's lattice from our DFT code, with the Γ point alone, a cutoff of 400 eV and the PAW files Al_GW, B, C and Si_GW. The starting structure and the spin came from an earlier search over sites, shapes and spins, in r²SCAN and HSE06 in our DFT code. HSE06 relaxed it at that spin, aiming at forces under 0.05 eV/Å. Each method was then made self-consistent at that one structure and spin, from HSE06's orbitals. The contact term includes VASP's perturbative term for the core's polarisation at B and C, which VASP finds with a GGA's potential in every method. It leaves out the frozen core's polarisation at Al and Si. The calculation is scalar-relativistic, with no spin–orbit coupling, and so has no g shift and no orbital term. It has no vibrations either. Nuclear spins, moments and abundances are from EasySpin's table, after Stone (IAEA INDC(NDS)-0658 and 0650).", "lab_check": "For nuclei other than transition-metal guests' own, the method passed its check against 73 measured couplings of 45 centres: HSE06's median error in a coupling's size was 7%, with 65 within 30%. DD-PBE0's was 7%, r²SCAN's 10% and PBEsol's 19%. HSE06's median error in 16 measured quadrupole couplings' sizes was 8%, and 58 of 71 centres had the point group of their source's model. Signs weren't checked, and many of the measured values were read from abstracts or from others' tables. Another 8 measured centres have no finished calculation.", "known_error": "In tests in HSE06 on a few centres, the largest coupling of the atom with the most spin changed by up to 7% in a cell twice as large (5 centres, in SiC, AlN, Si₃N₄ and HfO₂), by up to 3% with a higher cutoff and finer grids (9 centres), and by under 1% when relaxed further (10). In the first two of those tests, weaker couplings changed by up to 11% and 6%. All of those were at the Γ point. For five more centres in smaller cells of InGaZnO₄, In₂O₃ and ZnO, three of them at a mean-value point, the higher cutoff and finer grids changed none by over 4%. In narrower gaps the spin reaches further, and the errors are larger: for Se⁺ in Si, in PBEsol, 512 sites on a mesh changed the nearest Si's coupling by about 20%, and a weaker one by over a factor of two. Each PAW file was tested on a few small radicals or free ions, against all-electron X2C in PySCF in the same functional, with the coupling's operator by our own code. Each isotope below has VASP's error in a for the worst test with s-like spin, and for the worst with pure p or d spin, whose a comes from polarisation alone, where there was such a test. Those errors are percentages of the all-electron HSE06 value, and a positive one lies on the side away from zero. With p or d spin, much of r²SCAN's and PBEsol's difference from HSE06 in a is this error in the core's treatment, so b and the atoms' spins compare the functionals more fairly. The field gradients weren't tested in that way. Quadrupole couplings of B, Zn, Ga, Ge and In may be somewhat off. Searching 61 defects again, with three times the random moves, found a lower state at 7 of their 183 stable charges (4%).", "definitions": "Couplings are for H = S·A·I, with the state's whole spin S, and include the sign of the isotope's magnetic moment. The isotropic part a is the contact term. The axial part b is half of the dipolar principal value of largest size, so an axial tensor has a + 2b along its axis and a − b across it. At g = 2, 28.0 MHz splits a line by 1 mT. Vzz is the electric field gradient's principal value of largest size, and η is |Vxx − Vyy|/|Vzz|. In the methods other than HSE06, b and Vzz are from the principal values whose axes lie nearest to HSE06's. An atom's spin is the net spin, in electrons, of all the space that is nearer to it than to any other atom, so a vacancy's is shared among its neighbours. The parts by angular momentum are those within its PAW sphere, which misses much of a diffuse orbital and can take in some of a neighbour's. Places are in Å from the defect's middle. They and the axes are in the Cartesian frame of the primitive cell below. A small v is a vacancy.", "notes": ["The quadrupole coupling of Al may be somewhat too small, through its PAW file.", "No mesh was run in this host to show the one k-point's error. In most centres in 4H-SiC a mesh moves some shell's coupling by over a tenth in PBEsol, so some here are probably as rough."], "structure_in_HSE06": {"in_words": "One B lies on a 4-fold site of Si, with 4 C at 1.69 to 1.86 Å. One Al lies on a 4-fold site of Si, with 4 C at 1.96 to 2.12 Å. Those two atoms are 3.04 Å apart.", "atoms_as_element_x_y_z_spin": ["B -1.07 1.07 0.01 0.01", "Al 1.07 -1.07 -0.01 0.06", "C -0.20 0.20 -1.13 0.40", "C -0.08 2.12 0.99 0.01", "C -2.12 0.08 0.99 0.01", "C -2.13 2.13 -1.09 0.15", "C -0.07 -2.21 1.09 0.03", "C 2.21 0.07 1.09 0.03", "C 2.20 -2.20 -1.18 0.03"]}, "spin_on_all_atoms_by_element": {"HSE06": {"Al": 0.06, "B": 0.01, "C": 0.89, "Si": 0.04}, "DD-PBE0": {"Al": 0.06, "B": 0.01, "C": 0.88, "Si": 0.05}, "r²SCAN": {"Al": 0.06, "B": 0.0, "C": 0.91, "Si": 0.03}, "PBEsol": {"Al": 0.05, "B": 0.02, "C": 0.86, "Si": 0.07}}, "isotopes": {"²⁷Al": {"I": "5/2", "γ/2π_MHz/T": 11.103, "Q_barn": 0.1466, "natural_abundance_percent": 100.0, "tests_on_radicals": {"with s-like spin": {"all_electron_a_in_HSE06_MHz": 640, "VASP's_error_percent": {"HSE06": -1, "r²SCAN": -5, "PBEsol": 0}}, "with pure p spin": {"all_electron_a_in_HSE06_MHz": -118, "VASP's_error_percent": {"HSE06": 4, "r²SCAN": 11, "PBEsol": -4}}, "VASP's_error_in_b_in_HSE06_percent": 0}}, "¹¹B": {"I": "3/2", "γ/2π_MHz/T": 13.663, "Q_barn": 0.04059, "natural_abundance_percent": 80.1, "tests_on_radicals": {"with s-like spin": {"all_electron_a_in_HSE06_MHz": 375, "VASP's_error_percent": {"HSE06": 1, "r²SCAN": 2, "PBEsol": 4}}, "with pure p spin": {"all_electron_a_in_HSE06_MHz": -22.0, "VASP's_error_percent": {"HSE06": 99, "r²SCAN": -81, "PBEsol": 5}}, "VASP's_error_in_b_in_HSE06_percent": 2}}, "¹³C": {"I": "1/2", "γ/2π_MHz/T": 10.708, "natural_abundance_percent": 1.07, "tests_on_radicals": {"with s-like spin": {"all_electron_a_in_HSE06_MHz": 288, "VASP's_error_percent": {"HSE06": 1, "r²SCAN": 9, "PBEsol": 5}}, "with pure p spin": {"all_electron_a_in_HSE06_MHz": 83.2, "VASP's_error_percent": {"HSE06": 5, "r²SCAN": 40, "PBEsol": 19}}, "VASP's_error_in_b_in_HSE06_percent": 3}}, "²⁹Si": {"I": "1/2", "γ/2π_MHz/T": -8.465, "natural_abundance_percent": 4.6832, "tests_on_radicals": {"with s-like spin": {"all_electron_a_in_HSE06_MHz": -416, "VASP's_error_percent": {"HSE06": 1, "r²SCAN": -5, "PBEsol": 2}}, "with pure p spin": {"all_electron_a_in_HSE06_MHz": -145, "VASP's_error_percent": {"HSE06": 3, "r²SCAN": -15, "PBEsol": 8}}, "VASP's_error_in_b_in_HSE06_percent": -1}}}, "about_the_shells": "No symmetry was imposed on the runs. The approximate point group has those of the crystal's operations that keep the nearby atoms within 0.07 Å (0.2 Å in a flexible network, if its bonds match), and the main spins and their couplings within 15%, in HSE06 or on a mesh if one was run. Spins and tensors are averaged over it, since the supercell and its k-point often have less symmetry than the defect. Where they split like nuclei by more than that, the group found is too low. A shell is the nuclei of one element that lie about as far from the defect's middle and whose principal values match within about 5% of the largest, by symmetry or by chance. Its values are their mean, and its place, neighbours and axis are those of one of them. Only the defect's own atoms, those with the most spin and the most strongly coupled are given, and none that lies nearly as close to the defect's image in the next cell. The values are for one frozen structure, whose spin can be gathered on fewer atoms than ESR finds. A real centre that hops or tunnels between like distortions shows their average, and one on another of the host's sites may differ.", "approximate_point_group": "Cs", "shells": [{"nucleus": "²⁷Al", "count": 1, "role": "the defect's own", "place_Å": "1.07 -1.07 -0.01", "from_the_nearest_atom_with_the_most_spin_Å": 2.12, "neighbours": "4 C at 1.96 to 2.12 Å", "spin_on_each_atom": {"HSE06": 0.064, "DD-PBE0": 0.06, "r²SCAN": 0.055, "PBEsol": 0.05}, "spin_in_its_sphere_in_HSE06": {"s": -0.001, "p": 0.034, "d": 0.011}, "isotropic_a_MHz": {"DD-PBE0": -14.1}, "axial_b_MHz": {"HSE06": 15.1, "DD-PBE0": 13.9, "r²SCAN": 12.7, "PBEsol": 11.0}, "principal_values_in_HSE06_MHz": [-32.1, -32.1, 13.0], "axis_of_b_in_HSE06": "0.58 -0.58 0.57", "quadrupole_coupling_eQVzz/h_MHz": {"HSE06": 13.1, "DD-PBE0": 12.2, "r²SCAN": 11.3, "PBEsol": 10.1}, "η_in_HSE06": 0.2}, {"nucleus": "¹¹B", "count": 1, "role": "the defect's own", "place_Å": "-1.07 1.07 0.01", "from_the_nearest_atom_with_the_most_spin_Å": 1.69, "neighbours": "4 C at 1.69 to 1.86 Å", "spin_on_each_atom": {"HSE06": 0.007, "DD-PBE0": 0.011, "r²SCAN": 0.004, "PBEsol": 0.017}, "spin_in_its_sphere_in_HSE06": {"s": -0.004, "p": 0.002}, "isotropic_a_MHz": {"DD-PBE0": -17.4, "r²SCAN": -20.9}, "core's_part_of_a_in_HSE06_MHz": -0.81, "axial_b_MHz": {"HSE06": 2.24, "DD-PBE0": 2.23, "r²SCAN": 2.22, "PBEsol": 2.07}, "principal_values_in_HSE06_MHz": [-24.1, -22.0, -16.3], "axis_of_b_in_HSE06": "-0.71 0.71 -0.03", "quadrupole_coupling_eQVzz/h_MHz": {"HSE06": 1.04, "DD-PBE0": 1.04, "r²SCAN": 1.06, "PBEsol": 1.01}, "η_in_HSE06": 0.21}, {"nucleus": "¹³C", "count": 1, "role": "the one with the most spin in HSE06", "place_Å": "-0.20 0.20 -1.13", "neighbours": "1 B at 1.69 Å, 2 Si at 1.89 Å and 1 Al at 2.12 Å", "spin_on_each_atom": {"HSE06": 0.404, "DD-PBE0": 0.368, "r²SCAN": 0.353, "PBEsol": 0.284}, "spin_in_its_sphere_in_HSE06": {"s": 0.012, "p": 0.218}, "isotropic_a_MHz": {"DD-PBE0": 31.1, "r²SCAN": 57.7}, "core's_part_of_a_in_HSE06_MHz": -44.5, "axial_b_MHz": {"HSE06": 38.7, "DD-PBE0": 35.5, "r²SCAN": 34.8, "PBEsol": 27.0}, "principal_values_in_HSE06_MHz": [114, -1.91, -1.73], "axis_of_b_in_HSE06": "0.60 -0.60 0.52"}, {"nucleus": "¹³C", "count": 1, "place_Å": "-2.13 2.13 -1.09", "from_the_nearest_atom_with_the_most_spin_Å": 2.74, "neighbours": "1 B at 1.86 Å and 3 Si at 1.88 to 1.89 Å", "spin_on_each_atom": {"HSE06": 0.151, "DD-PBE0": 0.147, "r²SCAN": 0.148, "PBEsol": 0.13}, "spin_in_its_sphere_in_HSE06": {"s": 0.011, "p": 0.086}, "isotropic_a_MHz": {"DD-PBE0": 51.6, "r²SCAN": 61.1}, "core's_part_of_a_in_HSE06_MHz": -16.4, "axial_b_MHz": {"HSE06": 15.1, "DD-PBE0": 14.8, "r²SCAN": 15.0, "PBEsol": 12.9}, "principal_values_in_HSE06_MHz": [86.7, 41.4, 41.3], "axis_of_b_in_HSE06": "0.64 -0.64 0.41"}, {"nucleus": "²⁹Si", "count": 2, "place_Å": "1.06 1.12 -2.19", "from_the_nearest_atom_with_the_most_spin_Å": 1.89, "neighbours": "4 C at 1.88 to 1.90 Å", "spin_on_each_atom": {"HSE06": 0.005, "DD-PBE0": 0.006, "r²SCAN": 0.003, "PBEsol": 0.008}, "spin_in_its_sphere_in_HSE06": {"s": -0.002, "p": -0.004, "d": 0.008}, "isotropic_a_MHz": {"DD-PBE0": 18.8, "r²SCAN": 20.0}, "axial_b_MHz": {"HSE06": -0.75, "DD-PBE0": -0.72, "r²SCAN": -0.59, "PBEsol": -0.57}, "principal_values_in_HSE06_MHz": [23.1, 20.2]}, {"nucleus": "¹³C", "count": 2, "place_Å": "-2.20 0.01 -3.32", "from_the_nearest_atom_with_the_most_spin_Å": 2.97, "neighbours": "4 Si at 1.88 to 1.89 Å", "spin_on_each_atom": {"HSE06": 0.039, "DD-PBE0": 0.039, "r²SCAN": 0.039, "PBEsol": 0.037}, "spin_in_its_sphere_in_HSE06": {"s": 0.002, "p": 0.024}, "isotropic_a_MHz": {"DD-PBE0": 6.14, "r²SCAN": 9.0}, "core's_part_of_a_in_HSE06_MHz": -4.83, "axial_b_MHz": {"HSE06": 4.43, "DD-PBE0": 4.4, "r²SCAN": 4.5, "PBEsol": 4.08}, "principal_values_in_HSE06_MHz": [15.9, 2.82, 2.45], "axis_of_b_in_HSE06": "0.71 -0.35 0.61"}, {"nucleus": "¹³C", "count": 2, "place_Å": "2.21 0.07 1.09", "from_the_nearest_atom_with_the_most_spin_Å": 3.28, "neighbours": "3 Si at 1.85 to 1.86 Å and 1 Al at 1.96 Å", "spin_on_each_atom": {"HSE06": 0.032, "DD-PBE0": 0.032, "r²SCAN": 0.033, "PBEsol": 0.032}, "spin_in_its_sphere_in_HSE06": {"s": 0.001, "p": 0.019}, "isotropic_a_MHz": {"DD-PBE0": 4.52, "r²SCAN": 6.97}, "core's_part_of_a_in_HSE06_MHz": -3.88, "axial_b_MHz": {"HSE06": 3.67, "DD-PBE0": 3.7, "r²SCAN": 3.79, "PBEsol": 3.59}, "principal_values_in_HSE06_MHz": [1.66, 1.58], "axis_of_b_in_HSE06": "0.71 -0.10 0.70"}, {"nucleus": "¹³C", "count": 1, "place_Å": "2.20 -2.20 -1.18", "from_the_nearest_atom_with_the_most_spin_Å": 3.39, "neighbours": "3 Si at 1.85 to 1.87 Å and 1 Al at 1.98 Å", "spin_on_each_atom": {"HSE06": 0.031, "DD-PBE0": 0.03, "r²SCAN": 0.031, "PBEsol": 0.029}, "spin_in_its_sphere_in_HSE06": {"s": 0.001, "p": 0.018}, "isotropic_a_MHz": {"DD-PBE0": 3.8, "r²SCAN": 6.08}, "core's_part_of_a_in_HSE06_MHz": -3.73, "axial_b_MHz": {"HSE06": 3.53, "DD-PBE0": 3.48, "r²SCAN": 3.54, "PBEsol": 3.22}, "principal_values_in_HSE06_MHz": [11.7, 1.11, 1.06], "axis_of_b_in_HSE06": "0.71 -0.71 -0.01"}], "agreement_between_methods": {"about": "Each is against HSE06. The overlap is 1 − Σ|s − s′|/Σ(|s| + |s′|) over all atoms, and is 1 where their spins are the same. The counts and the mean are over the shells above that have a principal value of 5 MHz or more in HSE06, and the mean is of the changes' sizes, in the principal value whose axis lies nearest to that of HSE06's largest.", "DD-PBE0": {"overlap_of_the_atoms'_spins": 0.96, "shells_with_the_same_sign_of_a": "8 of 8", "same_strongest_shell": true, "mean_change_in_the_largest_principal_value_percent": 10}, "r²SCAN": {"overlap_of_the_atoms'_spins": 0.93, "shells_with_the_same_sign_of_a": "8 of 8", "same_strongest_shell": true, "mean_change_in_the_largest_principal_value_percent": 13}, "PBEsol": {"overlap_of_the_atoms'_spins": 0.84, "shells_with_the_same_sign_of_a": "8 of 8", "same_strongest_shell": true, "mean_change_in_the_largest_principal_value_percent": 33}}, "host_crystal": {"space_group": "F-43m", "primitive_cell_Å": ["2.1783 -2.1783 0.0000", "-2.1783 0.0000 -2.1783", "2.1783 2.1783 0.0000"], "supercell_matrix": [[-3, 0, 3], [-3, 0, -3], [-3, -6, -3]], "nearest_image_Å": 13.1}, "run_times": ["a rough start in PBEsol or PBEsol+U, an HSE06 relaxation, and the couplings in HSE06 and then in the three other methods, in VASP (216 atoms): 4,891 s on 16 vCPUs (Intel Xeon)."]}